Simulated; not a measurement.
{"formula": "Cs3Ta(O2)4", "space_group": "I-42m", "property": "dielectric response", "method": {"name": "r²SCAN perturbation theory, at 0 K", "program": "dft", "known_error": "In our tests against measurements, in r²SCAN, electronic permittivities under 5, in transition metals' compounds, were typically 10% off (4 crystals), and static ones under 20 were 4% off (85, mostly measured at room temperature)."}, "notes": ["The indices and the reflectance, at normal incidence, hold well below the gap and above the vibrations, and the polarisability is by Clausius and Mossotti's relation. A single permittivity is a mean over directions, and the single index and the reflectance follow from the mean electronic permittivity. The principal indices are listed lowest first, and the birefringence is their spread.", "Tensors have x along a and y in the plane of a and b, and a Born tensor is that of the atom at its site's listed position, with a row for each direction of the field. An element's sites are numbered in the structure's order.", "The listed frequencies are harmonic, at Γ and transverse, with each degenerate set given once. Stability away from Γ wasn't calculated.", "The static permittivity is for a cell that keeps its shape, so it leaves out any part from a piezoelectric strain.", "The values leave out spin–orbit coupling.", "The remaining notes are on the crystal's structure and ground state.", "In a wide-gap oxide of Ti, V, Nb, Ta, Mo or W, the gap in r²SCAN is typically 0 to 15% below the measured edge of absorption, by our tests."], "values": {"static_permittivity": 8.01, "electronic_permittivity": 2.76, "ionic_permittivity": 5.25, "refractive_index": 1.66, "principal_refractive_indices": [1.656, 1.656, 1.669], "birefringence": 0.013, "reflectance_below_the_gap": 0.062, "electronic_polarisability_Å3_per_formula_unit": 20.2, "static_permittivity_tensor": [[7.21, 0, 0], [0, 7.21, 0], [0, 0, 9.6]], "electronic_permittivity_tensor": [[2.74, 0, 0], [0, 2.74, 0], [0, 0, 2.79]], "born_charges_e": [{"site": "Cs1", "mean": 1.49, "tensor": [[1.4, 0, 0], [0, 1.4, 0], [0, 0, 1.69]]}, {"site": "Cs2", "mean": 1.4, "tensor": [[1.52, 0.07, 0], [-0.07, 1.52, 0], [0, 0, 1.15]]}, {"site": "Ta", "mean": 4.08, "tensor": [[4.45, 0, 0], [0, 4.45, 0], [0, 0, 3.35]]}, {"site": "O1", "mean": -1.04, "tensor": [[-0.92, -0.11, 0.4], [-0.11, -0.92, 0.4], [0.3, 0.3, -1.29]]}, {"site": "O2", "mean": -1.05, "tensor": [[-1.3, -0.55, 0.01], [-0.55, -1.3, 0.01], [0.09, 0.09, -0.55]]}], "infrared_active_frequencies_cm-1": [40, 52, 63, 85, 91, 124, 202, 244, 280, 405, 454, 516, 543, 874, 879], "permittivity_that_each_adds": [1.4, 0.0, 0.77, 0.65, 1.33, 0.1, 0.2, 0.11, 0.13, 0.28, 0.01, 0.14, 0.09, 0.02, 0.01], "other_optical_frequencies_cm-1": [57, 103, 205, 246, 265, 299, 518, 568, 898], "highest_polar_longitudinal_frequency_cm-1": 882}, "structure": {"cell": {"a": 7.435, "c": 8.292}, "sites": [["Cs", "2a", 0, 0, 0], ["Cs", "4d", 0, 0.5, 0.25], ["Ta", "2b", 0, 0, 0.5], ["O", "8i", 0.1294, 0.1294, 0.3227], ["O", "8i", 0.1953, 0.1953, 0.4821]], "relaxed_in": "r²SCAN", "starting_structure": "a calculated one from the Materials Project"}, "measured": ["The measured highest Raman-active phonon that isn't an LO mode is 830 cm⁻¹, at room temperature, by Raman scattering, on a powder (Haxhillazi, thesis, 2003).", "A measured frequency includes anharmonicity, which a harmonic one leaves out, and a mode that the measurement doesn't see can lie higher."], "ground_state": {"method": "r²SCAN", "program": "dft", "energy_above_hull_meV_per_atom": 102, "magnetic_order": "none"}, "notes_on_the_results": {"notes": ["Of the 5.25 that the ions add to the mean permittivity, 1.40 comes from the vibration at 40 cm⁻¹ (kinetic energy 75% Cs, 14% Ta and 11% O), 1.33 from that at 91 cm⁻¹ (60% Cs, 21% Ta and 19% O) and 0.77 from that at 63 cm⁻¹ (83% Cs). The polar vibrations' mean frequency, weighted by what each adds and taken over inverse squares, is 63 cm⁻¹.", "The lowest optical vibration's kinetic energy is 75% Cs, 14% Ta and 11% O, and the highest one's 100% O."]}, "run_times": {"this_property": ["r²SCAN DFPT Γ-point phonons, permittivity and Born charges with their ground state (12 atoms, 45 k-points, further k-points of its own for the field's response): 51 s on 16 vCPUs (Intel Xeon)."]}}